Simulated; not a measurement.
{"material": "amorphous Sn₂₉In₂₈Ga₂₆Si₁₇ oxide", "nominal_atomic_percent": {"Ga": 9.52, "In": 10.26, "O": 63.37, "Si": 6.23, "Sn": 10.62}, "how_its_cells_were_made": "The learned potential PET-MAD-S 1.6 cooled 6 melts of about 101 atoms (starting temperature 3600 to 3900 K) at 79 to 87 K/ps, with its pressure corrected to DFT's, to 45% of their starting temperature, and then to 300 K in a few ps. VASP, in r²SCAN+rVV10 without spin, then relaxed each glass's atoms and volume at 0 K. Springs kept the hot anions from pairing. So fast a quench leaves more disorder than a real glass has, and the composition may really crystallise or unmix.", "cell": "Number 5 of 6. One cell's values scatter about the glass's.", "atoms_in_the_cell": {"Ga": 9, "In": 11, "O": 64, "Si": 6, "Sn": 11}, "structure": {"method": "A learned potential's quench, last relaxed in r²SCAN+rVV10 by our DFT code.", "cubic_cell_side_angstrom": 10.962, "positions_angstrom": {"Ga": [[10.38, 2.07, 5.5], [3.76, 5.22, 6.34], [5.53, 5.27, 10.92], [6.34, 9.81, 4.96], [6.67, 3.69, 6.92], [8.74, 6.01, 3.55], [6.61, 1.29, 9.21], [7.79, 1.2, 5.36], [7.08, 9.43, 10.03]], "In": [[2.17, 10.86, 1.88], [8.05, 6.88, 7.39], [8.0, 9.23, 1.94], [8.86, 6.8, 0.04], [5.84, 7.0, 4.11], [3.75, 2.89, 0.73], [9.89, 1.06, 2.36], [3.62, 3.27, 8.5], [2.29, 2.67, 5.23], [8.28, 4.01, 9.45], [0.31, 5.5, 8.98]], "O": [[0.31, 6.09, 6.46], [0.76, 8.45, 2.08], [10.78, 8.19, 4.69], [7.41, 2.55, 8.13], [0.48, 0.65, 0.97], [9.42, 8.41, 7.21], [4.32, 7.36, 2.54], [8.03, 10.85, 9.1], [10.41, 3.68, 9.68], [9.76, 9.92, 2.91], [7.48, 10.44, 6.22], [4.83, 1.48, 8.43], [6.77, 8.27, 8.58], [7.27, 3.1, 5.21], [1.56, 5.98, 2.2], [9.28, 6.07, 9.04], [8.85, 6.06, 5.43], [3.54, 1.05, 5.11], [3.01, 1.74, 2.36], [4.87, 3.78, 10.09], [6.25, 8.79, 0.76], [2.73, 1.83, 10.11], [4.68, 6.84, 10.43], [4.89, 3.86, 6.8], [8.72, 7.12, 2.18], [7.35, 5.3, 10.94], [2.33, 4.18, 3.75], [10.2, 2.97, 1.46], [10.18, 3.77, 6.17], [6.34, 0.57, 4.23], [1.24, 10.29, 3.79], [5.74, 10.77, 10.03], [4.76, 9.56, 5.91], [2.41, 4.03, 6.79], [0.13, 10.18, 7.29], [4.14, 5.98, 4.72], [10.39, 5.06, 3.82], [7.34, 2.31, 10.73], [3.91, 8.9, 8.91], [2.39, 7.61, 0.26], [8.64, 8.84, 10.9], [2.34, 5.1, 9.32], [2.52, 0.04, 7.91], [9.19, 1.24, 6.7], [1.12, 7.52, 8.52], [4.58, 4.73, 1.54], [3.9, 10.19, 3.2], [6.97, 5.22, 3.62], [5.46, 1.51, 1.45], [0.26, 1.09, 9.09], [3.99, 6.62, 7.54], [5.09, 3.19, 3.78], [1.7, 3.6, 0.85], [10.95, 6.52, 0.2], [0.59, 2.33, 3.96], [7.4, 2.92, 2.46], [7.18, 5.11, 7.88], [7.96, 0.48, 1.57], [6.39, 7.45, 6.07], [2.28, 8.57, 6.02], [9.17, 1.44, 4.21], [6.86, 8.71, 3.64], [3.36, 10.12, 0.34], [0.97, 1.51, 6.46]], "Si": [[7.06, 1.8, 1.28], [0.1, 9.13, 3.44], [6.65, 3.6, 3.74], [1.0, 0.54, 7.78], [10.27, 5.21, 5.53], [1.1, 7.15, 1.15]], "Sn": [[4.35, 8.39, 0.8], [3.79, 0.05, 9.44], [4.67, 1.22, 3.35], [0.44, 8.13, 6.67], [3.41, 5.57, 2.88], [2.93, 7.02, 9.26], [5.14, 8.27, 7.43], [2.96, 10.09, 5.04], [0.55, 2.3, 10.69], [0.67, 3.86, 2.59], [9.05, 10.38, 7.51]]}}, "density": {"method": "The volume that VASP's r²SCAN+rVV10 gave after the learned potential's quench.", "known_error": "It was 4% from the measured density (root mean square) in 45 oxide glasses and dense films.", "g_per_cm3": 5.53}, "thermal_conductivity": {"method": "Calculated by the harmonic theory of Allen and Feldman, in r²SCAN+rVV10 without spin, by our plane-wave PAW DFT code. That relaxed the cell's atoms again at its volume, to 0.003 eV/Å, and found its force constants by perturbation theory, at 500 eV and Γ. They were interpolated to 4×4×4 wavevectors, with the long-ranged forces of the Born charges. A mode's diffusivity sums its couplings to the others by the heat flux, and we gave that sum's delta function a Gaussian's standard deviation of 1.1 meV, which is four spacings of the lower half of the modes. The modes have Bose–Einstein statistics, and the structure is frozen at every temperature. Anharmonicity, the long free paths of sound waves, any electrons' heat and a film's interfaces are left out.", "known_error": "It usually reads low, and it failed its check on films. For about 55 bulk oxide glasses at room temperature, it gave a median 0.8 of the measured value, and 0.65 to 1.1 for eight in ten. About a quarter of those were measured as diffusivities, which we multiplied by our own heat capacities. For 19 oxide and nitride films the median was 0.8 too, but that range was 0.5 to 1.6, and it predicted the changes between one laboratory's films no better than assuming none. In–Zn and In–Ga–Zn oxides read 0.45 to 0.75, and no oxide of Hf or Zr could be checked. Other temperatures are nearly unchecked, and the cold values can be much lower still, as Si₃N₄'s was at 100 K.", "at_300_k_w_per_m_k": 0.685, "along_x_y_and_z_at_300_k_w_per_m_k": [0.673, 0.697, 0.687], "by_temperature_w_per_m_k": {"100 K": 0.392, "150 K": 0.512, "200 K": 0.592, "250 K": 0.647, "300 K": 0.685, "400 K": 0.733, "500 K": 0.76, "600 K": 0.776}}, "dielectric_response": {"method": "Perturbation theory in r²SCAN+rVV10 by our DFT code, on a shifted 2×2×2 mesh, with the ions' part from the harmonic modes at Γ. One soft mode can dominate that part in a cell.", "known_error": "These weren't themselves checked against measurements. In 356 oxide cells both constants were a median 2% above those of a method in VASP, whose static constant erred by about 25% against measured oxides. That one was 1.6 to 1.8 times too high for five of nine films with much La or Zr, and only 0.4 to 0.6 of the four highest measured constants, those of Nb₂O₅, SrTa₂O₆, LaLuO₃ and a bismuth borate.", "electronic_dielectric_constant": 3.67, "static_dielectric_constant": 10.1, "mean_born_charges_e": {"Ga": 2.92, "In": 3.25, "O": -1.96, "Si": 3.35, "Sn": 3.93}}, "run_times": ["r²SCAN+rVV10 relaxation, perturbation theory with a field and Allen–Feldman sums in our DFT code (101 atoms): 657 s on 16 vCPUs (AMD EPYC)."]}